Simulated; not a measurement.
{"formula": "Li2Ba2ThS5", "space_group": "C2/m", "property": "refractive index and optical absorption", "method": {"name": "r²SCAN+rVV10 by independent particles, moved to HSE06's gap, without excitons, local fields, phonons or spin–orbit coupling", "program": "dft", "known_error": "In our tests on 54 crystals with direct gaps over 1.2 eV, it missed the refractive index measured below the gap by 3% on average, while Abbe numbers were about a quarter too high, and absorption near the edge was often only half the measured."}, "notes": ["The onsets share the error of HSE06's gap. In our tests on 150 semiconductors to which it gave 1 to 4 eV, HSE06 missed the measured gap by 0.3 eV on average, and was up to about 1 eV too narrow in ionic ones.", "Coordinates of k are in the reciprocal axes of the conventional cell.", "The remaining notes are on the crystal's structure and ground state.", "The gap in r²SCAN+rVV10 is typically 20 to 30% too narrow, by our tests."], "values": {"refractive_index_at_long_wavelengths": 2.24, "electronic_permittivity": 5.0, "refractive_index_at_589_nm": 2.34, "refractive_index_at_589_nm_by_polarisation": {"at 28° from a": 2.27, "along b": 2.37, "at 56° from c": 2.37}, "birefringence_at_long_wavelengths": 0.092, "birefringence_at_589_nm": 0.106, "abbe_number": 16, "onset_of_direct_absorption_at_1_per_μm_eV": 3.32, "onset_above_band_gap_eV": 0.65, "onset_of_direct_absorption_at_10_per_μm_eV": 4.12, "direct_absorption_at_589_nm_per_μm": 0, "efficiency_of_an_ideal_solar_cell_0.5_μm_thick_by_direct_absorption_percent": 2.2}, "structure": {"cell": {"a": 13.655, "b": 4.226, "c": 9.674, "beta": 117.62}, "sites": [["Li", "4i", 0.4289, 0, 0.6738], ["Ba", "4i", 0.172, 0, 0.705], ["Th", "2a", 0, 0, 0], ["S", "2d", 0, 0.5, 0.5], ["S", "4i", 0.1552, 0, 0.3075], ["S", "4i", 0.391, 0, 0.0664]], "relaxed_in": "r²SCAN+rVV10", "starting_structure": "a calculated one, made by putting other elements into a structure from the Materials Project or the Crystallography Open Database and relaxing it with the learned potential PET-OMat"}, "ground_state": {"method": "r²SCAN+rVV10", "program": "dft", "energy_above_hull_meV_per_atom": 0, "magnetic_order": "none"}, "notes_on_the_results": {"notes": ["Every transition is moved up by 0.52 eV, which makes the least direct gap 2.93 eV, as in HSE06. The band gap in HSE06 is 2.67 eV, and without phonons nothing is absorbed between the two.", "The transition across r²SCAN+rVV10's least direct gap, at the zone-boundary point k = (1, 0, 0), is weak: its Kane energy 2|p|²/m is 0.19 eV, as a mean over polarisations. The first transition at that point whose mean Kane energy is 1 eV or more lies 0.95 eV higher.", "Direct absorption that is under 1 per μm, but can still matter in a thick piece, begins at the least direct gap of 2.93 eV.", "Some polarisation reaches 1 per μm at 3.12 eV, and at 3.95 eV all of them do, a spread of 0.83 eV. The first polarisation lies at 47° from a and the last at 47° from a, 0° apart.", "Up to 10 eV, the mean ε₂, smoothed by 0.1 eV, has peaks of 7.0 at 5.4 eV and 7.9 at 7.4 eV.", "Sunlight (AM1.5G) offers 4.3 mA/cm² above the band gap of 2.67 eV, of which a film 500 nm thick on a mirror, with no reflection at its front, absorbs 1.0 by direct transitions. With only the radiative loss of a perfect absorber with that gap, a film's efficiency would be 2.2%."]}, "run_times": {"this_property": ["HSE06 single point with band energies (10 atoms, 54 k-points, bands at 6 k-points): 18 s on 16 vCPUs (AMD EPYC).", "r²SCAN+rVV10 single point with independent-particle optics (10 atoms, 81 k-points, 102 bands, k·p interpolation between the k-points): 71 s on 4 vCPUs (Intel Xeon).", "r²SCAN+rVV10 single point with independent-particle optics (10 atoms, 81 k-points, 1 k-point for the optics, 40 empty bands): 36 s on 4 vCPUs (Intel Xeon).", "Together these used 12 vCPU-minutes."]}}